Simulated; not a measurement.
{"formula": "UHBr6", "space_group": "P-1", "property": "refractive index and optical absorption", "method": {"name": "r²SCAN+rVV10 by independent particles, moved to HSE06's gap, without excitons, local fields, phonons or spin–orbit coupling", "program": "dft", "known_error": "We have no test on magnets, and in our tests on 54 other crystals with direct gaps over 1.2 eV, it missed the refractive index measured below the gap by 3% on average."}, "notes": ["Spin–orbit coupling, which is left out, splits a partly filled f shell, and may change the gap and this spectrum markedly.", "The onsets share the error of HSE06's gap. We have no test on such magnets, and in our tests on four magnetic dioxides of actinides HSE06 missed the measured gap by 0.3 eV on average.", "The remaining notes are on the crystal's structure and ground state.", "A partly filled 5f shell has several states in r²SCAN, and a calculation can end in one that is up to 0.1 eV per atom above the lowest, with another gap and another ranking of the magnetic orders.", "The ground state's moments on uranium are the spins alone, without the orbital moments that spin–orbit coupling brings. The real moments on uranium, and their order, may be quite different, or they may vanish.", "r²SCAN puts the filled 5f levels of uranium too high and the empty ones too low, so the real gap may be much wider than r²SCAN's, as it was by 1.5 to 2 eV in our tests of three dioxides.", "With spin–orbit coupling a gap in r²SCAN+rVV10 is usually too narrow, so it needn't be nearer the real one than the gap without.", "r²SCAN+rVV10 can choose the wrong magnetic order, or give one to a crystal that really has none."], "caution": "The crystal's structure or ground state is in some doubt; see the notes after the results.", "values": {"refractive_index_at_long_wavelengths": 2.01, "electronic_permittivity": 4.06, "refractive_index_at_589_nm": 2.11, "refractive_index_at_589_nm_by_polarisation": {"at 25° from a": 1.96, "at 26° from c": 2.11, "at 50° from b": 2.25}, "birefringence_at_long_wavelengths": 0.254, "birefringence_at_589_nm": 0.294, "abbe_number": 13, "onset_of_direct_absorption_at_1_per_μm_eV": 3.24, "onset_above_band_gap_eV": 0.51, "onset_of_direct_absorption_at_10_per_μm_eV": 3.57, "direct_absorption_at_589_nm_per_μm": 0, "efficiency_of_an_ideal_solar_cell_0.5_μm_thick_by_direct_absorption_percent": 2.6}, "structure": {"cell": {"a": 6.845, "b": 7.243, "c": 6.737, "alpha": 64.06, "beta": 59.81, "gamma": 61.58}, "sites": [["U", "1a", 0, 0, 0], ["H", "1c", 0, 0.5, 0], ["Br", "2i", 0.0911, 0.7542, 0.3901], ["Br", "2i", 0.2319, 0.2743, 0.9221], ["Br", "2i", 0.4094, 0.7567, 0.751]], "relaxed_in": "r²SCAN+rVV10", "starting_structure": "a calculated one from the Alexandria database"}, "ground_state": {"method": "r²SCAN+rVV10", "program": "dft", "energy_above_hull_meV_per_atom": 8, "magnetic_order": "antiferromagnetic"}, "notes_on_the_results": {"notes": ["Every transition is moved up by 1.31 eV, which makes the least direct gap 2.77 eV, as in HSE06. The band gap in HSE06 is 2.73 eV, and without phonons nothing is absorbed between the two.", "The transition across r²SCAN+rVV10's least direct gap is forbidden or nearly so: its Kane energy 2|p|²/m is under 0.01 eV. No transition at that point up to 3.0 eV higher has a mean Kane energy of 1 eV.", "Direct absorption that is under 1 per μm, but can still matter in a thick piece, begins at the least direct gap of 2.77 eV.", "Some polarisation reaches 1 per μm at 3.20 eV, and at 3.29 eV all of them do, a spread of 0.09 eV. The first polarisation lies nearly perpendicular to the ab plane and the last at 32° from a, 74° apart.", "Up to 10 eV, the mean ε₂, smoothed by 0.1 eV, has peaks of 3.5 at 3.7 eV, 3.5 at 4.3 eV, 3.2 at 6.0 eV and 4.4 at 6.9 eV.", "Sunlight (AM1.5G) offers 3.7 mA/cm² above the band gap of 2.73 eV, of which a film 500 nm thick on a mirror, with no reflection at its front, absorbs 1.2. With only the radiative loss of a perfect absorber with that gap, a film's efficiency would be 2.6%.", "In a magnet one shift for all transitions is crude, and those within an ion's own shell, which colour many such crystals, are missing. Local fields would lower the index and the absorption most for light polarised perpendicular to its chains. With uranium, spin–orbit coupling could lower the edge by anything from almost nothing to about 1.2 eV, and no value from this spectrum is corrected for that. If p, d or f levels of uranium form a band edge, spin–orbit coupling mixes them, which can brighten a weak or forbidden transition, though not one that parity forbids, and can shrink the spread between polarisations. r²SCAN+rVV10 misplaces the f levels of uranium, so the transitions from or to them are unreliable.", "The remaining notes are on the crystal's structure and ground state.", "The crystal's relaxation moved far from the starting structure."]}, "run_times": {"this_property": ["HSE06 single point with band energies, 2 runs (16 atoms, 18 k-points, bands at 6 k-points, spin-polarised): 8.1 to 9.6 min each on 16 vCPUs (Intel Xeon).", "PBEsol+U single point, 2 runs (16 atoms, 12 k-points, spin-polarised): 7 to 9 s each on 4 vCPUs (AMD EPYC).", "PBEsol+U search for the lowest filling of the orbitals (16 atoms, 12 k-points, spin-polarised, light settings): 33 s on 4 vCPUs (AMD EPYC).", "r²SCAN+rVV10 single point with independent-particle optics, 2 runs (16 atoms, 96 k-points, spin-polarised): 2.2 min (1 k-point for the optics, 50 empty bands) and 20 min (110 empty bands, k·p interpolation between the k-points) on 16 vCPUs (Intel Xeon).", "Together these used 11 vCPU-hours."]}}